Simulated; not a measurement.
{"formula": "Ca4RuO6", "space_group": "R-3c", "property": "phonon spectrum", "method": {"name": "harmonic phonons by finite displacements in r²SCAN", "program": "The DFT code for the forces and phonopy 4.13 for the interpolation, with our own scripts for the force constants and sums", "known_error": "In our tests of r²SCAN on magnetic insulators, mostly with a U, the highest optical frequency at Γ, without any longitudinal shift, was typically 1% from the measured one and at worst 35% (17 crystals), and the entropy, which lacks the spins' part, up to 22% too low (4)."}, "notes": ["The force constants are from frozen waves at 4 distinct wavevectors, on a superlattice that is at least 13 Å across.", "The LO–TO splitting is from Born charges and ε∞ found by perturbation theory with PBEsol+U, on the crystal as relaxed in PBEsol+U, with a U of 3.5 eV on Ru, so the longitudinal modes and the highest frequency are less sure than the rest.", "The sums over the modes are given whether or not the crystal survives to each temperature, and leave out anharmonicity, thermal expansion and the spins' part.", "An instability between the calculated wavevectors could be missed, as could a weak one to a uniform strain.", "The Debye temperature is that of a Debye spectrum with the same mean frequency, and can lie far from the usual one, which rests on the sound waves.", "The dispersion's lines are in the reciprocal axes of the conventional cell, and run from Γ up to the wave that doubles the primitive cell. A point with * is interpolated, which is least sure for the lowest branches, and can make a real mode imaginary. At ζ = 0 the longitudinal modes have their shift for that direction.", "Wavevectors q are in the reciprocal axes of the conventional cell.", "The remaining notes are on the crystal's structure and ground state.", "r²SCAN can choose the wrong magnetic order, or give one to a crystal that really has none."], "caution": "The crystal's structure or ground state is in some doubt; see the notes after the results.", "structure": {"cell": {"a": 9.36, "c": 11.047}, "sites": [["Ca", "6a", 0, 0, 0.25], ["Ca", "18e", 0.359, 0, 0.25], ["Ru", "6b", 0, 0, 0], ["O", "36f", 0.0331, 0.1914, 0.397]], "relaxed_in": "r²SCAN", "starting_structure": "a calculated one from the Alexandria database"}, "values": {"has_imaginary_modes": false, "highest_frequency_cm-1": 644, "optical_frequencies_at_gamma_cm-1": [122, 122, 146, 146, 154, 163, 167, 167, 167, 178, 178, 184, 189, 193, 197, 197, 212, 212, 230, 232, 232, 232, 241, 245, 250, 250, 266, 266, 268, 268, 309, 319, 319, 319, 320, 320, 333, 334, 334, 360, 360, 386, 386, 401, 401, 401, 426, 435, 435, 456, 473, 478, 482, 482, 486, 486, 532, 557, 557, 565, 565, 626, 643], "frequencies_at_zone_boundary_cm-1": {"q = (1/2, 0, 1/2)": [79, 79, 99, 99, 147, 147, 152, 152, 164, 164, 171, 171, 179, 179, 184, 184, 190, 190, 198, 198, 211, 211, 224, 224, 229, 229, 250, 250, 267, 267, 275, 275, 289, 289, 303, 303, 324, 324, 336, 336, 338, 338, 376, 376, 383, 383, 407, 407, 420, 420, 426, 426, 459, 459, 478, 478, 509, 509, 529, 529, 548, 548, 624, 624, 634, 634], "q = (0, 1/2, 1)": [90, 110, 116, 124, 134, 136, 137, 148, 150, 151, 164, 169, 182, 186, 189, 193, 199, 200, 210, 210, 217, 219, 223, 232, 239, 241, 242, 243, 254, 254, 254, 273, 275, 286, 297, 306, 314, 333, 341, 345, 348, 354, 356, 362, 376, 388, 391, 406, 407, 415, 426, 427, 460, 463, 465, 497, 500, 502, 540, 555, 559, 561, 610, 629, 635, 640], "q = (0, 0, 3/2)": [105, 105, 134, 134, 134, 134, 163, 163, 165, 165, 165, 165, 182, 182, 182, 182, 182, 182, 213, 213, 213, 213, 226, 226, 229, 229, 229, 229, 262, 262, 275, 275, 275, 275, 319, 319, 337, 337, 337, 337, 339, 339, 364, 364, 364, 364, 408, 408, 408, 408, 420, 420, 462, 462, 473, 473, 473, 473, 576, 576, 603, 603, 603, 603, 630, 630]}, "dispersion_cm-1": {"(ζ, 0, 0)": {"ζ = 0": [0, 0, 0, 122, 122, 146, 152, 154, 163, 167, 167, 168, 178, 178, 184, 189, 193, 197, 202, 212, 212, 230, 232, 232, 241, 245, 250, 250, 266, 266, 268, 268, 300, 309, 319, 319, 319, 320, 324, 333, 334, 346, 360, 360, 386, 387, 401, 401, 401, 426, 435, 440, 456, 473, 478, 482, 486, 486, 529, 532, 557, 565, 565, 626, 640, 643], "ζ = 3/4*": [96, 107, 115, 116, 131, 131, 143, 146, 152, 157, 164, 172, 173, 184, 186, 191, 198, 202, 205, 209, 215, 219, 222, 225, 234, 236, 247, 247, 253, 258, 264, 268, 285, 289, 304, 307, 327, 331, 339, 343, 345, 348, 359, 361, 377, 379, 399, 403, 409, 417, 420, 441, 458, 460, 463, 482, 491, 495, 541, 550, 578, 586, 603, 629, 629, 636], "ζ = 3/2": [90, 110, 116, 124, 134, 136, 137, 148, 150, 151, 164, 169, 182, 186, 189, 193, 199, 200, 210, 210, 217, 219, 223, 232, 239, 241, 242, 243, 254, 254, 254, 273, 275, 286, 297, 306, 314, 333, 341, 345, 348, 354, 356, 362, 376, 388, 391, 406, 407, 415, 426, 427, 460, 463, 465, 497, 500, 502, 540, 555, 559, 561, 610, 629, 635, 640]}, "(ζ, ζ, 0)": {"ζ = 0": [0, 0, 0, 122, 122, 146, 152, 154, 163, 167, 167, 168, 178, 178, 184, 189, 193, 197, 202, 212, 212, 230, 232, 232, 241, 245, 250, 250, 266, 266, 268, 268, 300, 309, 319, 319, 319, 320, 324, 333, 334, 346, 360, 360, 386, 387, 401, 401, 401, 426, 435, 440, 456, 473, 478, 482, 486, 486, 529, 532, 557, 565, 565, 626, 640, 643], "ζ = 1/3*": [70, 88, 113, 123, 131, 139, 142, 153, 155, 160, 168, 168, 177, 182, 184, 188, 194, 201, 204, 215, 220, 221, 222, 230, 230, 236, 247, 249, 258, 260, 263, 273, 275, 288, 304, 310, 319, 331, 335, 342, 343, 351, 352, 371, 382, 386, 393, 404, 407, 419, 421, 433, 461, 463, 465, 492, 499, 510, 531, 539, 552, 573, 601, 628, 634, 643], "ζ = 1/2": [90, 110, 116, 124, 134, 136, 137, 148, 150, 151, 164, 169, 182, 186, 189, 193, 199, 200, 210, 210, 217, 219, 223, 232, 239, 241, 242, 243, 254, 254, 254, 273, 275, 286, 297, 306, 314, 333, 341, 345, 348, 354, 356, 362, 376, 388, 391, 406, 407, 415, 426, 427, 460, 463, 465, 497, 500, 502, 540, 555, 559, 561, 610, 629, 635, 640]}, "(0, 0, ζ)": {"ζ = 0": [0, 0, 0, 122, 122, 146, 146, 156, 163, 167, 167, 167, 178, 178, 184, 193, 197, 197, 200, 212, 212, 230, 232, 232, 232, 241, 245, 250, 250, 266, 266, 268, 268, 309, 319, 319, 319, 320, 320, 334, 334, 353, 360, 360, 386, 386, 401, 401, 426, 435, 435, 456, 457, 473, 482, 482, 486, 486, 532, 557, 557, 565, 565, 623, 626, 643], "ζ = 3/4*": [89, 89, 119, 119, 122, 129, 143, 153, 153, 163, 163, 166, 170, 182, 182, 188, 188, 194, 208, 208, 212, 221, 221, 222, 237, 237, 240, 253, 253, 259, 277, 277, 278, 298, 298, 319, 326, 326, 331, 341, 341, 358, 365, 365, 376, 376, 402, 402, 412, 422, 422, 453, 456, 462, 471, 471, 492, 492, 537, 552, 552, 607, 607, 611, 632, 633], "ζ = 3/2": [105, 105, 134, 134, 134, 134, 163, 163, 165, 165, 165, 165, 182, 182, 182, 182, 182, 182, 213, 213, 213, 213, 226, 226, 229, 229, 229, 229, 262, 262, 275, 275, 275, 275, 319, 319, 337, 337, 337, 337, 339, 339, 364, 364, 364, 364, 408, 408, 408, 408, 420, 420, 462, 462, 473, 473, 473, 473, 576, 576, 603, 603, 603, 603, 630, 630]}}, "density_of_states": {"bin_width_cm-1": 40, "percent_of_modes": [0, 1, 4, 9, 13, 13, 9, 6, 9, 6, 8, 5, 4, 4, 3, 5, 0]}, "mean_frequency_cm-1": 316, "mean_frequency_by_element_cm-1": {"Ca": 222, "Ru": 262, "O": 387}, "debye_temperature_of_the_mean_frequency_K": 605, "widest_gap_cm-1": 0, "zero_point_energy_meV_per_atom": 58.7, "vibrational_free_energy_meV_per_atom": {"50 K": 59, "100 K": 57, "200 K": 49, "298 K": 32, "600 K": -57, "1000 K": -233}, "vibrational_entropy_J_per_K_mol_atoms": {"50 K": 0.8, "100 K": 4.1, "200 K": 12.7, "298 K": 20.1, "600 K": 35.6, "1000 K": 47.9}, "isochoric_heat_capacity_J_per_K_mol_atoms": {"50 K": 2.2, "100 K": 8.2, "200 K": 16.5, "298 K": 20.2, "600 K": 23.6, "1000 K": 24.4}, "isochoric_specific_heat_at_298_K_J_per_g_K": 0.623, "mean_on_site_force_constant_N_per_m": {"Ca": 133, "Ru": 545, "O": 160}, "rms_displacement_along_one_axis_at_298_K_Å": {"Ca": 0.079, "Ru": 0.057, "O": 0.085}, "rms_displacement_along_one_axis_at_0_K_Å": {"Ca": 0.047, "Ru": 0.03, "O": 0.058}, "rms_displacement_by_axis_at_298_K_Å": {"Ca": {"c": 0.074, "perpendicular to c": 0.081}, "Ru": {"c": 0.053, "perpendicular to c": 0.059}, "O": {"c": 0.076, "perpendicular to c": 0.089}}}, "ground_state": {"method": "r²SCAN", "program": "dft", "energy_above_hull_meV_per_atom": 15, "magnetic_order": "antiferromagnetic"}, "notes_on_the_results": {"notes": ["The optical frequencies at Γ are without the shift of the longitudinal modes, which takes none above the highest.", "The zone's boundary is listed only where a wave doubles the cell. The softest mode there has 48% of its kinetic energy on Ca, 29% on O and 23% on Ru, and moves the atoms mostly perpendicular to c. Ca moves furthest.", "The spectrum has no gap wider than 6 cm⁻¹.", "The forces are those of its calculated antiferromagnetic order at 0 K.", "The remaining notes are on the crystal's structure and ground state.", "Without a U, the gap in r²SCAN of a compound with moments on an open d shell can be several times too narrow.", "The ground state leaves out spin–orbit coupling, which is strong on Ru, and can change or remove the moments, and with them the order and any gap."]}, "run_times": {"this_property": ["r²SCAN single point, 57 runs (spin-polarised): from 22 s (22 atoms, 256 k-points) to 3.9 min (44 atoms, 128 k-points) on 16 vCPUs (AMD EPYC), summing to 2.5 h.", "PBEsol+U single point, 4 runs (22 atoms, spin-polarised): from 5 s (3×3×3 k-mesh, light settings) to 6 s (32 k-points) on 4 vCPUs (AMD EPYC), summing to 22 s.", "PBEsol+U single point (22 atoms, 128 k-points, spin-polarised): 10 s on 16 vCPUs (AMD EPYC).", "PBEsol+U search for the lowest filling of the orbitals, 2 runs (22 atoms, 3×3×3 k-mesh, spin-polarised, light settings): 5 to 63 s each on 4 vCPUs (AMD EPYC).", "PBEsol+U relaxation (22 atoms, 32 k-points, spin-polarised, 6 steps): 8 s on 16 vCPUs (AMD EPYC).", "PBEsol+U single point with band energies, 2 runs (22 atoms, 128 k-points, spin-polarised): 13 s (bands at 31 k-points) and 18 s (bands at 55 k-points) on 16 vCPUs (AMD EPYC).", "PBEsol+U DFPT permittivity and Born charges with their ground state (22 atoms, 108 k-points, 144-point k-mesh for the field's response in a reduced basis, spin-polarised): 4.6 min on 16 vCPUs (AMD EPYC).", "phonopy, phonon spectrum and thermal properties from given force constants (22 atoms): 4 s on 4 vCPUs (AMD EPYC).", "phonopy, phonon density of states from given force constants (22 atoms): 2 s on 4 vCPUs (Intel Xeon).", "phonopy, phonon dispersion from given force constants (22 atoms): 2 s on 4 vCPUs (Intel Xeon).", "Together these used 41 vCPU-hours."]}}